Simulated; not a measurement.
{"formula": "Hf3Pd2ZnAl3", "space_group": "P-62m", "property": "plasma frequency and Fermi velocity", "method": {"name": "r²SCAN", "program": "The DFT code and BoltzTraP2 26.3.1", "known_error": "In our tests on 28 metals, its plasma frequencies missed the measured ones by 13% in the median and were mostly too high, most of all in the magnets Fe and FeSn, at 1.7 and 2.6 times the measured."}, "notes": ["BoltzTraP2 interpolated the bands from 273 irreducible k-points. The sums over the Fermi surface are at 300 K, without spin–orbit coupling. The plasma frequency is Drude's, unscreened. All electrons are taken to have one mean free path λ, which isn't calculated. Correlations that make electrons heavier are left out."], "caution": "The crystal's structure or ground state is in some doubt; see the notes after the results.", "values": {"plasma_frequency_eV": 3.04, "rms_fermi_velocity_1e5_m_per_s": 3.78, "resistivity_times_mean_free_path_1e-16_ohm_m2": 21.1, "lowest_plasma_frequency_eV": 2.31, "highest_plasma_frequency_eV": 4.13, "resistivity_times_mean_free_path_along_best_axis_1e-16_ohm_m2": 12.6, "resistivity_times_mean_free_path_along_worst_axis_1e-16_ohm_m2": 31.7}, "structure": {"cell": {"a": 6.949, "c": 3.718}, "sites": [["Hf", "3f", 0.4047, 0, 0], ["Pd", "2d", "1/3", "2/3", 0.5], ["Zn", "1a", 0, 0, 0], ["Al", "3g", 0.7493, 0, 0.5]], "relaxed_in": "r²SCAN", "starting_structure": "a calculated one from the Alexandria database"}, "ground_state": {"method": "r²SCAN", "program": "dft", "energy_above_hull_meV_per_atom": 90, "magnetic_order": "none"}, "notes_on_the_results": {"notes": ["The plasma frequency is 2.31 eV in the ab plane and 4.13 along c, with a root mean square of 3.04. On their own k-mesh, these sums have 0.43 states per eV and atom at the Fermi level.", "The resistivity times λ is 31.7 × 10⁻¹⁶ Ω m² in the ab plane and 12.6 along c, with a harmonic mean of 21.1.", "The remaining notes are on the crystal's structure and ground state.", "Started from a learned potential's guess instead, DFT relaxes the crystal into another form, with space group P-62m and 17.17 Å³ per atom, which is 8 meV per atom lower, and which the energy above the hull doesn't count."]}, "run_times": {"this_property": ["r²SCAN single point with band energies (9 atoms, 396 k-points, bands at 56 k-points): 26 s on 4 vCPUs (Intel Xeon).", "r²SCAN single point with band energies, 4 runs (9 atoms, 396 k-points): from 13 s (bands at 140 k-points) to 37 s (bands at 273 k-points) on 16 vCPUs, summing to 92 s.", "BoltzTraP2, band interpolation and Boltzmann transport, 3 runs (9 atoms, 8 bands): from 5 s (56 irreducible k-points) to 6 s (273 irreducible k-points) on 4 vCPUs (Intel Xeon), summing to 17 s.", "Together these used 27 vCPU-minutes."]}}